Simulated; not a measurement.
{"property": "how strain changes a point defect's energies", "host": "fcc Pt", "formula": "Pt", "defect": "Zn on a site of Pt", "symbol": "Zn_Pt", "method": "Plane-wave PAW DFT, in a supercell of 108 sites with 6×6×6 k-points, Methfessel–Paxton smearing of 0.2 eV and the defect's own symmetry, at 0 K and without vibrations, dispersion or spin–orbit coupling. It started on that site and was rattled and relaxed, and no other site was searched. PBEsol relaxed the atoms to 0.005 eV/Å without strain, and to 0.01 at each strain of the series. r²SCAN and RPBE each moved the atoms again, without strain. Each method has its own lattice and elastic constants, and its cutoff's middle is 390 eV in PBEsol, 570 eV in r²SCAN and 390 eV in RPBE. Each relaxed cell was searched for lower electronic states of that symmetry. A strained one starts from the unstrained structure and magnetic order, so another form may come lower under strain. Dipoles come from the stress less the perfect supercell's, averaged over the defect's own symmetry.", "known_error": "On about 4×4×4 k-points the main method (PBEsol, or RPBE in Fe, Co and Ni) missed 63 measured volumes of solutes and vacancies in elemental metals by just over 25% of their mean size on average, with every clear sign right, which narrowly fails a mark that was set beforehand. It was worst in iron and for both vacancies that were checked, whose contractions came out about twice the measured ones. No compound was checked. The series' departures from straight lines depend on the k-mesh, and are unsure.", "definitions": "Strain and stress are positive in tension. The conventional cell's a lies along x and its b in the plane of x and y, and tensors are listed as xx, yy, zz, yz, xz and xy. The elastic dipole is minus the formation energy's slope in the strain, with the atoms' chemical potentials fixed. The relaxation volume is that energy's slope in the pressure, where 1 Å³ is 6.24 meV/GPa. It's the crystal's change of volume at a fixed number of sites. An atom's listed neighbours are only its nearest, and may leave out bonds that are over about a tenth longer. Under biaxial strain the crystal is a film on the named plane with a free face, and under uniaxial stress a bar along the named direction with free sides, both by linear elasticity.", "notes": ["r²SCAN has no value for the defect, since the perfect supercell fell into another electronic state."], "host_crystal": {"space_group": "Fm-3m", "a_b_c_Å": {"PBEsol": [3.918, 3.918, 3.918], "r²SCAN": [3.94, 3.94, 3.94], "RPBE": [3.992, 3.992, 3.992]}, "volume_per_atom_Å3": {"PBEsol": 15.03, "r²SCAN": 15.29, "RPBE": 15.91}, "bulk_modulus_GPa": {"PBEsol": 288, "r²SCAN": 272, "RPBE": 231}, "elastic_constants_in_PBEsol_GPa": {"C11": 359, "C12": 253, "C44": 76}}, "structure_in_PBEsol": {"point_group_within_0.04_Å": "m-3m", "in_words": "One Zn has 12 Pt at 2.74 Å, and lies on a site of Pt, which in the perfect crystal has 12 neighbours at a mean 2.77 Å.", "nearest_atoms_Å": ["Zn 0.00 0.00 0.00", "Pt 1.94 1.94 0.00", "Pt 1.94 0.00 1.94", "Pt 1.94 0.00 -1.94", "Pt -1.94 1.94 0.00", "Pt -1.94 -1.94 0.00", "Pt 0.00 -1.94 -1.94", "Pt -1.94 0.00 1.94", "Pt 0.00 1.94 1.94", "Pt 0.00 -1.94 1.94", "Pt 1.94 -1.94 0.00", "Pt -1.94 0.00 -1.94", "Pt 0.00 1.94 -1.94"]}, "Bader_charges_and_volumes_in_PBEsol": "Zn +0.73 e and 9.8 Å³", "elastic_dipole_eV": {"PBEsol": [-3.3, -3.3, -3.3, 0.0, 0.0, 0.0], "RPBE": [-2.4, -2.4, -2.4, 0.0, 0.0, 0.0]}, "relaxation_volume_Å3": {"PBEsol": -1.8, "RPBE": -1.6}, "slopes_of_the_formation_energy": {"meV_per_%_of_biaxial_strain": {"(1 1 1)": {"PBEsol": 25, "RPBE": 18}}, "meV_per_%_of_strain_under_uniaxial_stress": {"[1 0 0]": {"PBEsol": 6, "RPBE": 4}}}, "agreement_of_the_methods": "Each of the defect's volumes and slopes has 2 methods. Of the 2 that aren't close to zero, they agree on every sign, and their range is a median 20% of the largest size.", "series_in_PBEsol": {"hydrostatic_pressure": {"volume_change_%": [-1.5, 0.0, 1.5], "pressure_GPa": [4.5, 0.0, -4.13], "defect": {"change_in_formation_energy_meV": [-53, 0, 46], "mean_distance_from_Zn_to_its_12_nearest_Pt_Å": [2.725, 2.74, 2.754]}}, "biaxial_strain_on_(1 1 1)": {"strain_%": [-2.0, -1.0, 0.0, 1.0, 2.0], "stress_GPa": [-8.05, -3.65, 0.0, 3.17, 6.1], "volume_change_per_unit_strain": 0.78, "defect": {"change_in_formation_energy_meV": [-48, -24, 0, 28, 62], "mean_distance_from_Zn_to_its_12_nearest_Pt_Å": [2.725, 2.733, 2.74, 2.748, 2.755]}}, "uniaxial_stress_along_[1 0 0]": {"strain_%": [-1.0, 0.0, 1.0], "stress_GPa": [-1.44, 0.0, 1.56], "volume_change_per_unit_strain": 0.17, "defect": {"change_in_formation_energy_meV": [-6, 0, 5], "mean_distance_from_Zn_to_its_12_nearest_Pt_Å": [2.738, 2.74, 2.742]}}}, "run_times": ["PBEsol relaxation, in the DFT code (108 atoms): 49 s on 32 vCPUs (Intel Xeon).", "PBEsol relaxation and search for lower states of the perfect supercell, in the DFT code (108 atoms): 134 s on 32 vCPUs (AMD EPYC).", "PBEsol relaxation and search for lower states, in the DFT code (108 atoms): 511 s on 32 vCPUs (Intel Xeon).", "PBEsol relaxations and searches for lower states under strain of the perfect supercell, in the DFT code, 3 runs (108 atoms): 250 to 913 s each on 32 vCPUs (AMD EPYC).", "PBEsol relaxations and searches for lower states under strain, in the DFT code, 3 runs (108 atoms): 609 to 1,204 s each on 32 vCPUs (Intel Xeon).", "r²SCAN relaxation and search for lower states of the perfect supercell, in the DFT code (108 atoms): 487 s on 32 vCPUs (Intel Xeon).", "r²SCAN relaxation and search for lower states, in the DFT code (108 atoms): 1,468 s on 32 vCPUs (Intel Xeon).", "RPBE relaxation and search for lower states of the perfect supercell, in the DFT code (108 atoms): 155 s on 32 vCPUs (AMD EPYC).", "RPBE relaxation and search for lower states, in the DFT code (108 atoms): 312 s on 32 vCPUs (AMD EPYC)."]}